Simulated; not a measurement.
{"film": "amorphous GeSe₂", "gas": "CH₃OH", "bond": "Se–Se", "reaction": "Se–Se + CH₃OH → Se–OCH₃ + H–Se", "method": "Plane-wave PAW DFT in VASP 6.6.1, at Γ, in fixed periodic cells with one molecule and no spin. The learned potential PET-MAD, with D3(BJ), proposed paths from each bond's roomiest sides, chose the bonds that DFT repeats, and chose the optimiser's steps. r²SCAN+rVV10 converged every minimum and saddle on its own forces at 400 eV, and relaxed down both sides of each saddle. Vibrations, and the energies that an outcome or a doubt quotes, are also at those settings. The other energies are single points at those structures, at 600 eV and with harder PAW datasets for most non-metals, in r²SCAN+rVV10, r²SCAN, rev-vdW-DF2 and PBE0-D3(BJ), of which the last three may prefer other structures. The top and the products were also tried as a triplet and with opposed spins, in r²SCAN+rVV10.", "cells": "The film is modelled by 6 periodic cells, with no surface, which were chosen from 10 for a low energy and a wide gap. First a learned NEP potential quenched them from the melt at a median of about 0.5 K/ps under 0.3 GPa, and the learned PET-MAD-S 1.6 annealed those. r²SCAN, in an earlier build of our DFT code, then aged each by keeping whichever of over 100 local disturbances lowered it, and r²SCAN+rVV10 relaxed it to zero stress. This record uses 5 of them, with their atoms relaxed again in VASP.", "atoms_in_a_cell": {"Ge": 34, "Se": 68}, "check_against_measurements": "These reactions missed our check against the literature, which is thin, and covers only H₂O and H₂ at Si–O, Ge–O, Si–Si and Si–N. With zero-point energies, r²SCAN+rVV10's lowest energies of reaction were 0.5 to 1.6 eV under four measured enthalpies, in silica, a sodium silicate and amorphous silicon, with one sign right. That mean error of 1.1 eV, or 530% of their size, misses both our first mark of 35% and the looser 0.3 eV that replaced it. Looking afterwards, we found each measured value between our lowest and typical ones, so these quickly made cells' most strained bonds are probably weaker than those that such measurements see. Only two of three measured orders were right, as H₂ came out harder to free from silicon than from its nitride. Two barriers met their mark of 25% on average, which says little: H₂'s release from silicon was 36% too high, and SiO₂'s typical barrier for H₂O matched a value that a model only extrapolates from the growth of cracks.", "known_errors": "In 14 such reactions of small molecules, all four functionals put the top too low against CCSD(T), by 0.16 to 0.23 eV on average (12 to 18%). So their agreement doesn't bound the error, and a rate may be 10³ to 10⁴ times too high at 25 °C, though tunnelling would raise the true one. Their energies of reaction were 0.03 to 0.05 eV off (4 to 8%). At 26 bonds in films, none of them a sulphide or selenide, our second DFT code agreed in r²SCAN+rVV10 to about 0.01 eV (1 to 2%). So did a 2×2×2 mesh, but for In₂O₃ and silicon's Si–Si, where it was 0.05 to 0.08 eV higher (3 to 13%). The search can miss the molecule's lowest pose near a bond, which leaves a barrier too low. The rest is by the learned potential. In a cell twice as wide, tops moved by 0.05 eV on average (3%) and products by 0.08 eV (13%), mostly down. The choice of random bonds leaves a typical value unsure by about 0.2 eV (11% of a top, and 27% of an energy of reaction), and a lowest value depends on these cells' few most strained bonds. In eight cases of silicon's compounds with no metal, a search with twice the effort moved no lowest or median top or energy of reaction by over 0.07 eV (7% of their mean size).", "definitions": "The molecule H–Y splits across one of the film's bonds M–X, to give M–Y and X–H. Here M is Se, X is Se, and Y is the molecule's O. Energies over the free gas include the strain of making room in a cell of fixed volume, which a surface would spare, and which can outweigh the bonds' own energies in a dense film or for a large molecule. The molecule reacts alone, inside the film. A second molecule, a surface, a charge or a radical can lower the barrier greatly. Other reactions, as where H goes to an atom that isn't bonded to M, weren't searched, and may be easier or end lower. These products too may lie lower once they have moved further apart. The top is the path's highest saddle, and the barrier counts from the lowest minimum found before it, which is usually the intact molecule near the bond or bound to M. Its way through the film to that minimum isn't included, and may be the slower step. The potential also proposed other forms of the molecule and of the products near the path's two ends, and the ways between those and the path weren't followed. The energy of reaction is that of the products' lowest form found. Where the film relaxed lower once the gas was taken away, energies count from that. Rates are for one bond, by harmonic transition-state theory, with no tunnelling or back reaction. Only the molecule, M, X and X's own H vibrate, none more softly than 60 cm⁻¹. A prefactor goes with the barrier as given, and so holds the zero-point term. The rate at 1 bar is the rate once there times the chance that a molecule is there, in equilibrium with an ideal gas, and free energies have each gas at 1 bar. The film needn't last at these temperatures.", "search": "The cells have 32 such bonds, counting each from both ends. The potential searched 30 at random, and 2 more whose tops or products were their cell's lowest in a quicker look at the rest. At the random ones it found a saddle at 21, products that didn't last at 8 and no path at 1. Those counts aren't DFT's.", "summary_eV": {"the lowest top over the free gas": {"r²SCAN+rVV10": 1.3, "r²SCAN": 1.68, "rev-vdW-DF2": 1.24, "PBE0-D3(BJ)": 1.44, "note": "The path's stretches weren't all joined by saddles' own descents, so it may have a further hump. The path's own end is only 0.15 eV under its top, so the way on to the products' lowest form may pass higher."}, "the barrier at the bond with the lowest top": {"r²SCAN+rVV10": 1.69, "r²SCAN": 1.7, "rev-vdW-DF2": 1.57, "PBE0-D3(BJ)": 1.76, "note": "The path's stretches weren't all joined by saddles' own descents, so it may have a further hump. The path's own end is only 0.15 eV under its top, so the way on to the products' lowest form may pass higher."}, "the lowest energy of reaction": {"r²SCAN+rVV10": 0.68, "r²SCAN": 1.01, "rev-vdW-DF2": 0.68, "PBE0-D3(BJ)": 0.77}, "a typical top over the free gas": {"r²SCAN+rVV10": 1.96, "r²SCAN": 2.34, "rev-vdW-DF2": 1.74, "PBE0-D3(BJ)": 2.08, "note": "It's over 3 bonds. A doubt at one of them: With the gas taken from the path's start, the film relaxes to a form 0.14 eV over its first, so energies over the bare film may be too high by as much, and the barrier off by as much."}, "a typical barrier": {"r²SCAN+rVV10": 2.44, "r²SCAN": 2.48, "rev-vdW-DF2": 2.2, "PBE0-D3(BJ)": 2.58, "note": "It's over 3 bonds. A doubt at one of them: With the gas taken from the path's start, the film relaxes to a form 0.14 eV over its first, so energies over the bare film may be too high by as much, and the barrier off by as much."}, "a typical energy of reaction": {"r²SCAN+rVV10": 1.11, "r²SCAN": 1.47, "rev-vdW-DF2": 1.01, "PBE0-D3(BJ)": 1.19, "note": "It's over 3 bonds. A doubt at one of them: With the gas taken from the path's start, the film relaxes to a form 0.14 eV over its first, so energies over the bare film may be too high by as much, and the barrier off by as much."}}, "methods_agree_on": {"the sign of the lowest energy of reaction": true, "the sign of a typical energy of reaction": true, "the order of the bonds' tops": false, "the order of their energies of reaction": false}, "bonds": [{"cell": 1, "atoms_M_and_X": [51, 59], "chosen_for": "a low top", "no_result": "r²SCAN+rVV10 gave no result here. The search hadn't ended after 77 DFT calculations."}, {"cell": 1, "atoms_M_and_X": [59, 51], "chosen_for": "a low top", "outcome": "The path has one saddle. The products' lowest form is 0.27 eV under the path's own end.", "over_the_free_gas_and_the_bare_film_eV": {"before the top": {"r²SCAN+rVV10": -0.67, "r²SCAN": -0.33, "rev-vdW-DF2": -0.64, "PBE0-D3(BJ)": -0.66}, "top": {"r²SCAN+rVV10": 1.36, "r²SCAN": 1.72, "rev-vdW-DF2": 1.2, "PBE0-D3(BJ)": 1.49}, "products": {"r²SCAN+rVV10": 0.91, "r²SCAN": 1.26, "rev-vdW-DF2": 0.87, "PBE0-D3(BJ)": 0.99}}, "barrier_eV": {"r²SCAN+rVV10": 2.03, "r²SCAN": 2.04, "rev-vdW-DF2": 1.84, "PBE0-D3(BJ)": 2.15}, "r²SCAN+rVV10": {"zero-point_energies_to_add_eV": {"before the top": 0.04, "top": -0.1, "products": -0.06}, "top's_imaginary_wavenumber_with_the_rest_of_the_film_held_per_cm": 143, "film_relaxed_lower_by_eV": 0.18, "bare_film": {"M's_neighbours_Å": "Ge 2.38, Se 2.38", "X's_neighbours_Å": "Ge 2.37, Se 2.38", "angles_at_X_from_M_degrees": [96], "distances_Å": {"M–X": 2.38}, "Bader_charges": {"M": -0.24, "X": -0.28}, "gap_at_Γ_eV": {"r²SCAN+rVV10": 1.25, "PBE0-D3(BJ)": 2.58}}, "before the top": {"distances_Å": {"M–X": 2.37, "M–Y": 3.65, "Y–H": 0.97, "X–H": 2.73}, "Bader_charges": {"M": -0.24, "X": -0.29, "Y": -1.16, "H": 0.59}, "Y's_neighbours_Å": "H 0.97, C 1.43", "gap_at_Γ_eV": {"r²SCAN+rVV10": 1.35, "PBE0-D3(BJ)": 2.58}}, "top": {"distances_Å": {"M–X": 3.91, "M–Y": 1.93, "Y–H": 1.26, "X–H": 1.67}, "Bader_charges": {"M": 0.14, "X": -0.54, "Y": -1.04, "H": 0.37}, "gap_at_Γ_eV": {"r²SCAN+rVV10": 1.26, "PBE0-D3(BJ)": 2.5}}, "products": {"distances_Å": {"M–X": 3.23, "M–Y": 1.83, "Y–H": 5.37, "X–H": 1.49}, "Bader_charges": {"M": 0.23, "X": -0.16, "Y": -1.01, "H": -0.09}, "Y's_neighbours_Å": "C 1.43, Se 1.83", "gap_at_Γ_eV": {"r²SCAN+rVV10": 1.32, "PBE0-D3(BJ)": 2.54}}, "atoms_about_M_at_the_top_Å": "Se(M) 0.00 0.00 0.00; O(Y) -0.46 -1.61 -0.95; Ge 1.34 0.42 -1.95; H(H) -1.54 -1.45 -1.59; C -0.40 -2.81 -0.15; H -0.95 -2.68 0.79; H 0.64 -3.05 0.05; H -0.87 -3.59 -0.75; Se(X) -2.96 -1.01 -2.34; Ge -4.10 -1.12 -0.33", "rates": {"25 °C": {"log10_prefactor_per_s": 14.2, "log10_rate_once_there_per_s": -20.1, "log10_rate_at_1_bar_per_s": -20.1, "its_range_over_the_methods": [-23.7, -16.9], "free_energy_of_reaction_eV": 1.37}, "400 °C": {"log10_prefactor_per_s": 12.8, "log10_rate_once_there_per_s": -2.4, "log10_rate_at_1_bar_per_s": -5.6, "its_range_over_the_methods": [-8.3, -4.4], "free_energy_of_reaction_eV": 2.01}, "900 °C": {"log10_prefactor_per_s": 12.4, "log10_rate_once_there_per_s": 3.7, "log10_rate_at_1_bar_per_s": -1.2, "its_range_over_the_methods": [-2.8, -0.5], "free_energy_of_reaction_eV": 2.81}}}, "doubts": ["Some of these results are doubtful; see the notes after them."], "notes_on_the_results": {"doubts": ["The path's stretches weren't all joined by saddles' own descents, so it may have a further hump.", "The path's own end is only 0.16 eV under its top, so the way on to the products' lowest form may pass higher."]}}, {"cell": 1, "atoms_M_and_X": [61, 73], "chosen_for": "being typical", "outcome": "The path has one saddle. The products' lowest form is 0.12 eV under the path's own end.", "over_the_free_gas_and_the_bare_film_eV": {"before the top": {"r²SCAN+rVV10": -0.55, "r²SCAN": -0.21, "rev-vdW-DF2": -0.52, "PBE0-D3(BJ)": -0.55}, "top": {"r²SCAN+rVV10": 1.75, "r²SCAN": 2.14, "rev-vdW-DF2": 1.6, "PBE0-D3(BJ)": 1.84}, "products": {"r²SCAN+rVV10": 1.0, "r²SCAN": 1.36, "rev-vdW-DF2": 0.99, "PBE0-D3(BJ)": 1.05}}, "barrier_eV": {"r²SCAN+rVV10": 2.31, "r²SCAN": 2.35, "rev-vdW-DF2": 2.12, "PBE0-D3(BJ)": 2.39}, "r²SCAN+rVV10": {"zero-point_energies_to_add_eV": {"before the top": 0.04, "top": -0.11, "products": -0.06}, "top's_imaginary_wavenumber_with_the_rest_of_the_film_held_per_cm": 518, "film_relaxed_lower_by_eV": 0.18, "bare_film": {"M's_neighbours_Å": "Se 2.34, Ge 2.38", "X's_neighbours_Å": "Se 2.34, Ge 2.40", "angles_at_X_from_M_degrees": [98], "distances_Å": {"M–X": 2.34}, "Bader_charges": {"M": -0.23, "X": -0.19}, "gap_at_Γ_eV": {"r²SCAN+rVV10": 1.25, "PBE0-D3(BJ)": 2.58}}, "before the top": {"distances_Å": {"M–X": 2.34, "M–Y": 3.41, "Y–H": 0.97, "X–H": 5.12}, "Bader_charges": {"M": -0.22, "X": -0.19, "Y": -1.19, "H": 0.6}, "Y's_neighbours_Å": "H 0.97, C 1.43", "gap_at_Γ_eV": {"r²SCAN+rVV10": 1.26, "PBE0-D3(BJ)": 2.58}}, "top": {"distances_Å": {"M–X": 3.29, "M–Y": 1.94, "Y–H": 1.29, "X–H": 1.68}, "Bader_charges": {"M": 0.15, "X": -0.5, "Y": -1.04, "H": 0.36}, "other_bonds_changed": {"parted": {"Ge–Se": 1}}, "gap_at_Γ_eV": {"r²SCAN+rVV10": 1.2, "PBE0-D3(BJ)": 2.48}}, "products": {"distances_Å": {"M–X": 3.05, "M–Y": 1.84, "Y–H": 5.7, "X–H": 1.48}, "Bader_charges": {"M": 0.24, "X": -0.14, "Y": -1.04, "H": -0.04}, "Y's_neighbours_Å": "C 1.43, Se 1.84", "gap_at_Γ_eV": {"r²SCAN+rVV10": 1.28, "PBE0-D3(BJ)": 2.6}}, "atoms_about_M_at_the_top_Å": "Se(M) 0.00 0.00 0.00; O(Y) -1.28 1.14 -0.91; H(H) -2.27 0.78 -0.17; Ge 0.23 -1.08 -2.15; Se 1.94 -0.87 1.89; C -0.83 2.48 -1.15; H -0.34 2.90 -0.27; H -0.14 2.48 -2.00; Se(X) -3.20 -0.30 0.71; H -1.72 3.07 -1.40; Ge -4.92 0.92 -0.15", "rates": {"25 °C": {"log10_prefactor_per_s": 14.2, "log10_rate_once_there_per_s": -24.8, "log10_rate_at_1_bar_per_s": -24.9, "its_range_over_the_methods": [-30.7, -21.9], "free_energy_of_reaction_eV": 1.46}, "400 °C": {"log10_prefactor_per_s": 12.7, "log10_rate_once_there_per_s": -4.6, "log10_rate_at_1_bar_per_s": -8.5, "its_range_over_the_methods": [-11.4, -7.3], "free_energy_of_reaction_eV": 2.1}, "900 °C": {"log10_prefactor_per_s": 12.2, "log10_rate_once_there_per_s": 2.3, "log10_rate_at_1_bar_per_s": -2.9, "its_range_over_the_methods": [-4.6, -2.2], "free_energy_of_reaction_eV": 2.88}}}}, {"cell": 1, "atoms_M_and_X": [88, 66], "chosen_for": "being typical", "outcome": "The path has 2 saddles. The barrier counts from another minimum of the molecule's, which lies 0.09 eV under the path's start.", "over_the_free_gas_and_the_bare_film_eV": {"before the top": {"r²SCAN+rVV10": -0.47, "r²SCAN": -0.11, "rev-vdW-DF2": -0.42, "PBE0-D3(BJ)": -0.48}, "top": {"r²SCAN+rVV10": 2.04, "r²SCAN": 2.42, "rev-vdW-DF2": 1.71, "PBE0-D3(BJ)": 2.31}, "products": {"r²SCAN+rVV10": 1.08, "r²SCAN": 1.46, "rev-vdW-DF2": 0.98, "PBE0-D3(BJ)": 1.18}}, "barrier_eV": {"r²SCAN+rVV10": 2.5, "r²SCAN": 2.53, "rev-vdW-DF2": 2.13, "PBE0-D3(BJ)": 2.79}, "r²SCAN+rVV10": {"zero-point_energies_to_add_eV": {"before the top": 0.04, "top": -0.12, "products": -0.05}, "top's_imaginary_wavenumber_with_the_rest_of_the_film_held_per_cm": 422, "each_step's_start,_saddle_and_end_over_the_path's_start,_at_the_search's_settings,_eV": [[0.0, 2.38, 2.1], [2.1, 2.22, 1.44]], "bare_film": {"M's_neighbours_Å": "Se 2.35, Ge 2.40", "X's_neighbours_Å": "Se 2.35, Ge 2.40", "angles_at_X_from_M_degrees": [100], "distances_Å": {"M–X": 2.35}, "Bader_charges": {"M": -0.22, "X": -0.22}, "gap_at_Γ_eV": {"r²SCAN+rVV10": 1.29, "PBE0-D3(BJ)": 2.59}}, "before the top": {"distances_Å": {"M–X": 2.35, "M–Y": 4.2, "Y–H": 0.98, "X–H": 3.9}, "Bader_charges": {"M": -0.23, "X": -0.19, "Y": -1.18, "H": 0.59}, "Y's_neighbours_Å": "H 0.98, C 1.42", "gap_at_Γ_eV": {"r²SCAN+rVV10": 1.31, "PBE0-D3(BJ)": 2.58}}, "top": {"distances_Å": {"M–X": 2.41, "M–Y": 2.12, "Y–H": 1.91, "X–H": 1.51}, "Bader_charges": {"M": 0.19, "X": 0.05, "Y": -1.04, "H": 0.1}, "gap_at_Γ_eV": {"r²SCAN+rVV10": 1.2, "PBE0-D3(BJ)": 2.49}}, "products": {"distances_Å": {"M–X": 3.99, "M–Y": 1.83, "Y–H": 4.41, "X–H": 1.48}, "Bader_charges": {"M": 0.26, "X": -0.16, "Y": -1.0, "H": -0.05}, "Y's_neighbours_Å": "C 1.44, Se 1.83", "gap_at_Γ_eV": {"r²SCAN+rVV10": 1.3, "PBE0-D3(BJ)": 2.55}}, "atoms_about_M_at_the_top_Å": "Se(M) 0.00 0.00 0.00; O(Y) -1.20 -0.40 -1.70; Se(X) 0.63 1.65 -1.63; Ge 1.68 1.25 1.51; H(H) -0.77 1.41 -2.14; H -2.55 -1.36 -0.46; C -2.51 -0.74 -1.36; H -3.15 0.15 -1.19; Ge 0.36 3.83 -0.44; H -2.95 -1.31 -2.20; Se -3.19 2.40 -3.22", "rates": {"25 °C": {"log10_prefactor_per_s": 14.7, "log10_rate_once_there_per_s": -27.7, "log10_rate_at_1_bar_per_s": -28.7, "its_range_over_the_methods": [-35.2, -23.1], "free_energy_of_reaction_eV": 1.55}, "400 °C": {"log10_prefactor_per_s": 13.3, "log10_rate_once_there_per_s": -5.4, "log10_rate_at_1_bar_per_s": -10.2, "its_range_over_the_methods": [-13.1, -7.8], "free_energy_of_reaction_eV": 2.2}, "900 °C": {"log10_prefactor_per_s": 13.0, "log10_rate_once_there_per_s": 2.2, "log10_rate_at_1_bar_per_s": -3.7, "its_range_over_the_methods": [-5.3, -2.3], "free_energy_of_reaction_eV": 2.99}}}}, {"cell": 2, "atoms_M_and_X": [79, 66], "chosen_for": "being typical", "no_result": "r²SCAN+rVV10 gave no result here. The search hadn't ended after 75 DFT calculations."}, {"cell": 3, "atoms_M_and_X": [58, 65], "chosen_for": "low products", "outcome": "The path has 2 saddles. The products' lowest form is 0.20 eV under the path's own end.", "over_the_free_gas_and_the_bare_film_eV": {"before the top": {"r²SCAN+rVV10": -0.5, "r²SCAN": -0.18, "rev-vdW-DF2": -0.47, "PBE0-D3(BJ)": -0.47}, "top": {"r²SCAN+rVV10": 1.98, "r²SCAN": 2.34, "rev-vdW-DF2": 1.63, "PBE0-D3(BJ)": 2.3}, "products": {"r²SCAN+rVV10": 0.68, "r²SCAN": 1.01, "rev-vdW-DF2": 0.68, "PBE0-D3(BJ)": 0.77}}, "barrier_eV": {"r²SCAN+rVV10": 2.48, "r²SCAN": 2.51, "rev-vdW-DF2": 2.1, "PBE0-D3(BJ)": 2.77}, "r²SCAN+rVV10": {"zero-point_energies_to_add_eV": {"before the top": 0.03, "top": -0.08, "products": -0.07}, "top's_imaginary_wavenumber_with_the_rest_of_the_film_held_per_cm": 97, "each_step's_start,_saddle_and_end_over_the_path's_start,_at_the_search's_settings,_eV": [[0.0, 2.43, 2.33], [2.33, 2.45, 1.36]], "bare_film": {"M's_neighbours_Å": "Se 2.31, Ge 2.45", "X's_neighbours_Å": "Se 2.31, Ge 2.40", "angles_at_X_from_M_degrees": [108], "distances_Å": {"M–X": 2.31}, "Bader_charges": {"M": -0.2, "X": -0.17}, "gap_at_Γ_eV": {"r²SCAN+rVV10": 1.04, "PBE0-D3(BJ)": 2.25}}, "before the top": {"distances_Å": {"M–X": 2.32, "M–Y": 3.0, "Y–H": 0.97, "X–H": 3.09}, "Bader_charges": {"M": -0.14, "X": -0.18, "Y": -1.17, "H": 0.59}, "Y's_neighbours_Å": "H 0.97, C 1.43", "gap_at_Γ_eV": {"r²SCAN+rVV10": 1.04, "PBE0-D3(BJ)": 2.25}}, "top": {"distances_Å": {"M–X": 2.72, "M–Y": 1.89, "Y–H": 2.23, "X–H": 1.5}, "Bader_charges": {"M": 0.33, "X": 0.02, "Y": -1.0, "H": 0.0}, "gap_at_Γ_eV": {"r²SCAN+rVV10": 0.56, "PBE0-D3(BJ)": 1.71}}, "products": {"distances_Å": {"M–X": 3.76, "M–Y": 1.84, "Y–H": 3.29, "X–H": 1.49}, "Bader_charges": {"M": 0.2, "X": -0.13, "Y": -1.0, "H": -0.05}, "Y's_neighbours_Å": "C 1.43, Se 1.84", "gap_at_Γ_eV": {"r²SCAN+rVV10": 1.02, "PBE0-D3(BJ)": 2.23}}, "atoms_about_M_at_the_top_Å": "Se(M) 0.00 0.00 0.00; O(Y) 0.57 0.93 1.54; Ge -0.72 -2.08 -1.56; Se(X) 1.43 -1.96 1.24; C -0.35 0.83 2.62; H -1.38 0.99 2.28; H(H) 1.72 -0.86 2.21; H -0.30 -0.16 3.11; H -0.08 1.60 3.34; Ge 3.79 -1.71 0.65; Se 2.91 -0.02 4.44", "rates": {"25 °C": {"log10_prefactor_per_s": 13.9, "log10_rate_once_there_per_s": -28.1, "log10_rate_at_1_bar_per_s": -28.5, "its_range_over_the_methods": [-34.2, -22.4], "free_energy_of_reaction_eV": 1.11}, "400 °C": {"log10_prefactor_per_s": 12.8, "log10_rate_once_there_per_s": -5.8, "log10_rate_at_1_bar_per_s": -10.1, "its_range_over_the_methods": [-12.7, -7.5], "free_energy_of_reaction_eV": 1.71}, "900 °C": {"log10_prefactor_per_s": 12.4, "log10_rate_once_there_per_s": 1.8, "log10_rate_at_1_bar_per_s": -3.7, "its_range_over_the_methods": [-5.2, -2.2], "free_energy_of_reaction_eV": 2.45}}}}, {"cell": 4, "atoms_M_and_X": [44, 71], "chosen_for": "a low top", "outcome": "The path has one saddle. The barrier counts from another minimum of the molecule's, which lies 1.63 eV under the path's start. The products' lowest form is 0.12 eV under the path's own end.", "over_the_free_gas_and_the_bare_film_eV": {"before the top": {"r²SCAN+rVV10": -0.39, "r²SCAN": -0.02, "rev-vdW-DF2": -0.33, "PBE0-D3(BJ)": -0.32}, "top": {"r²SCAN+rVV10": 1.3, "r²SCAN": 1.68, "rev-vdW-DF2": 1.24, "PBE0-D3(BJ)": 1.44}, "products": {"r²SCAN+rVV10": 1.01, "r²SCAN": 1.39, "rev-vdW-DF2": 0.92, "PBE0-D3(BJ)": 1.13}}, "barrier_eV": {"r²SCAN+rVV10": 1.69, "r²SCAN": 1.7, "rev-vdW-DF2": 1.57, "PBE0-D3(BJ)": 1.76}, "r²SCAN+rVV10": {"zero-point_energies_to_add_eV": {"before the top": 0.04, "top": -0.1, "products": -0.06}, "top's_imaginary_wavenumber_with_the_rest_of_the_film_held_per_cm": 355, "bare_film": {"M's_neighbours_Å": "Ge 2.36, Se 2.36", "X's_neighbours_Å": "Se 2.36, Ge 2.39", "angles_at_X_from_M_degrees": [101], "distances_Å": {"M–X": 2.36}, "Bader_charges": {"M": -0.23, "X": -0.23}, "gap_at_Γ_eV": {"r²SCAN+rVV10": 1.17, "PBE0-D3(BJ)": 2.36}}, "before the top": {"distances_Å": {"M–X": 2.36, "M–Y": 4.62, "Y–H": 0.97, "X–H": 5.99}, "Bader_charges": {"M": -0.22, "X": -0.25, "Y": -1.18, "H": 0.61}, "Y's_neighbours_Å": "H 0.97, C 1.42", "gap_at_Γ_eV": {"r²SCAN+rVV10": 1.16, "PBE0-D3(BJ)": 2.35}}, "top": {"distances_Å": {"M–X": 3.74, "M–Y": 1.91, "Y–H": 1.21, "X–H": 1.75}, "Bader_charges": {"M": 0.18, "X": -0.55, "Y": -1.04, "H": 0.43}, "gap_at_Γ_eV": {"r²SCAN+rVV10": 1.14, "PBE0-D3(BJ)": 2.3}}, "products": {"distances_Å": {"M–X": 2.89, "M–Y": 1.88, "Y–H": 5.35, "X–H": 1.48}, "Bader_charges": {"M": 0.18, "X": -0.14, "Y": -1.04, "H": -0.03}, "Y's_neighbours_Å": "C 1.43, Se 1.88", "gap_at_Γ_eV": {"r²SCAN+rVV10": 1.2, "PBE0-D3(BJ)": 2.38}}, "atoms_about_M_at_the_top_Å": "Se(M) 0.00 0.00 0.00; O(Y) -0.31 -1.17 1.47; Ge 0.08 -1.75 -1.61; H(H) -1.49 -1.46 1.48; C 0.74 -2.13 1.79; H 1.70 -1.62 1.72; H 0.70 -2.98 1.11; Se(X) -3.23 -1.34 1.34; H 0.55 -2.44 2.82; Ge -3.30 -3.03 -0.18", "rates": {"25 °C": {"log10_prefactor_per_s": 14.2, "log10_rate_once_there_per_s": -14.3, "log10_rate_at_1_bar_per_s": -16.9, "its_range_over_the_methods": [-23.3, -15.9], "free_energy_of_reaction_eV": 1.47}, "400 °C": {"log10_prefactor_per_s": 12.8, "log10_rate_once_there_per_s": 0.1, "log10_rate_at_1_bar_per_s": -5.4, "its_range_over_the_methods": [-8.3, -5.0], "free_energy_of_reaction_eV": 2.1}, "900 °C": {"log10_prefactor_per_s": 12.4, "log10_rate_once_there_per_s": 5.1, "log10_rate_at_1_bar_per_s": -1.3, "its_range_over_the_methods": [-2.9, -1.0], "free_energy_of_reaction_eV": 2.88}}}, "doubts": ["Some of these results are doubtful; see the notes after them."], "notes_on_the_results": {"doubts": ["The path's stretches weren't all joined by saddles' own descents, so it may have a further hump.", "The path's own end is only 0.15 eV under its top, so the way on to the products' lowest form may pass higher."]}}, {"cell": 5, "atoms_M_and_X": [57, 86], "chosen_for": "being typical", "outcome": "The path has one saddle. The products' lowest form is 0.39 eV under the path's own end.", "over_the_free_gas_and_the_bare_film_eV": {"before the top": {"r²SCAN+rVV10": -0.44, "r²SCAN": -0.11, "rev-vdW-DF2": -0.44, "PBE0-D3(BJ)": -0.45}, "top": {"r²SCAN+rVV10": 2.08, "r²SCAN": 2.45, "rev-vdW-DF2": 1.92, "PBE0-D3(BJ)": 2.11}, "products": {"r²SCAN+rVV10": 1.25, "r²SCAN": 1.6, "rev-vdW-DF2": 1.07, "PBE0-D3(BJ)": 1.35}}, "barrier_eV": {"r²SCAN+rVV10": 2.52, "r²SCAN": 2.56, "rev-vdW-DF2": 2.37, "PBE0-D3(BJ)": 2.56}, "r²SCAN+rVV10": {"zero-point_energies_to_add_eV": {"before the top": 0.03, "top": -0.09, "products": -0.07}, "top's_imaginary_wavenumber_with_the_rest_of_the_film_held_per_cm": 363, "bare_film": {"M's_neighbours_Å": "Se 2.35, Ge 2.36", "X's_neighbours_Å": "Se 2.35, Ge 2.35", "angles_at_X_from_M_degrees": [97], "distances_Å": {"M–X": 2.35}, "Bader_charges": {"M": -0.24, "X": -0.24}, "gap_at_Γ_eV": {"r²SCAN+rVV10": 1.01, "PBE0-D3(BJ)": 2.03}}, "before the top": {"distances_Å": {"M–X": 2.34, "M–Y": 3.2, "Y–H": 0.97, "X–H": 3.69}, "Bader_charges": {"M": -0.22, "X": -0.22, "Y": -1.19, "H": 0.6}, "Y's_neighbours_Å": "H 0.97, C 1.43", "gap_at_Γ_eV": {"r²SCAN+rVV10": 1.01, "PBE0-D3(BJ)": 2.04}}, "top": {"distances_Å": {"M–X": 3.27, "M–Y": 1.92, "Y–H": 1.18, "X–H": 1.76}, "Bader_charges": {"M": 0.17, "X": -0.51, "Y": -1.06, "H": 0.44}, "gap_at_Γ_eV": {"r²SCAN+rVV10": 1.04, "PBE0-D3(BJ)": 2.07}}, "products": {"distances_Å": {"M–X": 2.92, "M–Y": 1.83, "Y–H": 5.68, "X–H": 1.5}, "Bader_charges": {"M": 0.22, "X": -0.2, "Y": -1.02, "H": -0.02}, "Y's_neighbours_Å": "C 1.43, Se 1.83", "gap_at_Γ_eV": {"r²SCAN+rVV10": 1.01, "PBE0-D3(BJ)": 2.03}}, "atoms_about_M_at_the_top_Å": "Se(M) 0.00 0.00 0.00; O(Y) 1.80 -0.67 0.17; Ge 0.92 1.51 -1.55; H(H) 1.65 -1.72 -0.33; C 2.60 -0.41 1.34; H 2.10 -0.78 2.24; H 2.78 0.66 1.40; Se(X) 0.94 -2.67 -1.64; Se -0.03 -3.07 1.53; H 3.55 -0.93 1.16; Ge 2.57 -1.58 -2.83", "rates": {"25 °C": {"log10_prefactor_per_s": 13.5, "log10_rate_once_there_per_s": -29.1, "log10_rate_at_1_bar_per_s": -30.1, "its_range_over_the_methods": [-36.4, -27.5], "free_energy_of_reaction_eV": 1.69}, "400 °C": {"log10_prefactor_per_s": 12.2, "log10_rate_once_there_per_s": -6.7, "log10_rate_at_1_bar_per_s": -11.2, "its_range_over_the_methods": [-14.0, -10.1], "free_energy_of_reaction_eV": 2.32}, "900 °C": {"log10_prefactor_per_s": 11.8, "log10_rate_once_there_per_s": 1.0, "log10_rate_at_1_bar_per_s": -4.5, "its_range_over_the_methods": [-6.1, -3.9], "free_energy_of_reaction_eV": 3.1}}}, "doubts": ["Some of these results are doubtful; see the notes after them."], "notes_on_the_results": {"doubts": ["With the gas taken from the path's start, the film relaxes to a form 0.14 eV over its first, so energies over the bare film may be too high by as much, and the barrier off by as much."]}}], "run_times": ["r²SCAN+rVV10 relaxation of the film alone, in VASP, 5 runs (102 atoms): 829 to 2,407 s each on 16 vCPUs (AMD EPYC, Intel Xeon).", "a search for the reaction's paths with the learned potential PET-MAD and D3(BJ), 5 runs (108 atoms): 807 to 5,857 s each on 8 vCPUs (AMD EPYC, Intel Xeon).", "r²SCAN+rVV10 search for the saddle and its two sides, in VASP, with the learned potential PET-MAD choosing the steps, 8 runs (108 atoms): 6,613 to 29,056 s each on 16 vCPUs (AMD EPYC, Intel Xeon).", "r²SCAN+rVV10 relaxation of the products, in VASP, with the learned potential PET-MAD choosing the steps, 8 runs (108 atoms): 625 to 1,414 s each on 16 vCPUs (AMD EPYC, Intel Xeon).", "r²SCAN+rVV10 relaxation of the film once the gas is taken out, in VASP, with the learned potential PET-MAD choosing the steps, 6 runs (102 atoms): 655 to 2,396 s each on 16 vCPUs (AMD EPYC, Intel Xeon).", "single points in r²SCAN+rVV10, then rev-vdW-DF2, then r²SCAN, then PBE0-D3(BJ), in VASP, 25 runs (6 to 108 atoms): 226 to 11,401 s each on 16 vCPUs (AMD EPYC, Intel Xeon).", "r²SCAN+rVV10 vibrations of the reacting atoms, by finite differences, in VASP, 24 runs (102 to 108 atoms): 1,833 to 12,916 s each on 16 vCPUs (AMD EPYC, Intel Xeon).", "r²SCAN+rVV10 single points with no spin, opposed spins and as a triplet, in VASP, 12 runs (108 atoms): 1,719 to 2,918 s each on 16 vCPUs (AMD EPYC, Intel Xeon).", "r²SCAN+rVV10 single points with no spin, as a triplet and with opposed spins on the triplet's largest moments, in VASP (108 atoms): 2,126 s on 16 vCPUs (AMD EPYC).", "r²SCAN+rVV10 relaxation and vibrations of the free gas, in VASP (6 atoms): 964 s on 16 vCPUs (AMD EPYC)."]}